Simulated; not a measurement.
{"formula": "Li4MnTi3S8", "space_group": "R-3m", "property": "relaxed structure and formation energy", "method": {"name": "r²SCAN", "program": "dft", "known_error": "On magnetic metals in our tests, it missed measured formation enthalpies by 0.08 eV per atom and volumes by 2% on average. Its competing phases and elements may have used any of our builds. Put on one zero, their energies agreed within 0.13 meV per atom in nine of ten, but about one magnetic run in fifty ended in another state."}, "notes": ["A learned potential took the relaxation's first steps, and DFT finished it. No distortion of lower symmetry was looked for, except any that an order of spins or orbitals brings, so the crystal may be unstable against one.", "The hull is built from a list of measured and predicted phases of these elements, in the same method. Most of those were relaxed by a learned potential and then loosely by DFT, which in a few left the potential's cell as it was.", "In our tests the cohesive energies of 22 transition metals missed by 0.4 eV per atom on average, and a compound carries its elements' errors in proportion.", "The states at the Fermi level are averaged over about 0.1 eV.", "A label such as Li1 counts that element's sites, in the structure's order.", "The formation energy is relative to bcc Li, antiferromagnetic δ-Mn (lower in r²SCAN than its usual form), ω-Ti (lower in r²SCAN than its usual form) and orthorhombic S₈.", "Our list of phases has no other structure of this formula, so none was compared.", "Without a U, r²SCAN can turn an insulating sulfide or selenide with moments into a metal, as r²SCAN did GaV₄S₈ in our tests, though most such metals had no gap in HSE06 either.", "r²SCAN can give a metal moments that are too large, or that the real one lacks, and can choose the wrong order."], "caution": "Some of these results are doubtful; see the notes after them.", "values": {"formation_energy_eV_per_atom": -1.529, "energy_above_hull_meV_per_atom": 9, "cohesive_energy_eV_per_atom": 4.48, "band_gap_eV": 0.0, "states_at_fermi_level_per_eV_per_atom": 0.21, "unenhanced_sommerfeld_coefficient_mJ_per_K2_per_mol_of_atoms": 0.5, "density_g_per_cm3": 3.05, "volume_Å3_per_atom": 16.45, "magnetic_order": "antiferromagnetic", "kind_of_order_is_decided_in_this_method": false, "net_moment_μB_per_formula_unit": 0.0, "dimensions_of_bonding": 3, "is_polar": false, "nearest_neighbours_Å": {"Ti–S": 2.47, "Mn–S": 2.52, "Li–S": 2.57}, "neighbours": {"Li1": "6 S at 2.57 Å [LiS₆ octahedron, angles 85 to 95°]", "Li2": "6 S (2 at 2.60 and 4 at 2.62 Å) [LiS₆ octahedron, angles 86 to 94°]", "Mn": "6 S at 2.52 Å [MnS₆ octahedron]", "Ti": "6 S (4 at 2.47 and 2 at 2.49 Å) [TiS₆ octahedron]", "S1": "3 Ti at 2.49 Å and 3 Li at 2.60 Å", "S2": "2 Ti at 2.47 Å, 1 Mn at 2.52 Å and 3 Li (1 at 2.57 and 2 at 2.62 Å)"}, "shortest_distances_of_other_pairs_Å": {"Li–Li": 3.55, "Mn–Ti": 3.55, "Ti–Ti": 3.55, "Li–Mn": 3.65, "Li–Ti": 3.65}, "lowest_mixture_of_other_formulas": [{"formula": "LiTiS2", "space_group": "P-3m1", "share_of_atoms": 0.5, "formation_energy_eV_per_atom": -1.633, "structure_is_from": "the Materials Project"}, {"formula": "Li2TiS3", "space_group": "C2/m", "share_of_atoms": 0.375, "formation_energy_eV_per_atom": -1.552, "structure_is_from": "Alexandria"}, {"formula": "MnS", "space_group": "F-43m", "share_of_atoms": 0.125, "formation_energy_eV_per_atom": -1.12, "structure_is_from": "the Materials Project"}], "energy_above_that_mixture_meV_per_atom": 9}, "structure": {"cell": {"a": 7.09, "c": 18.134}, "sites": [["Li", "3a", 0, 0, 0], ["Li", "9e", 0.5, 0, 0], ["Mn", "3b", 0, 0, 0.5], ["Ti", "9d", 0.5, 0, 0.5], ["S", "6c", 0, 0, 0.2451], ["S", "18h", 0.1634, 0.8366, 0.0886]], "relaxed_in": "r²SCAN", "before_relaxation": {"source": "a calculated one from the Alexandria database", "space_group": "R-3m", "cell": {"a": 7.032, "c": 18.242}, "sites": [["Li", "3a", 0, 0, 0], ["Li", "9e", 0.5, 0, 0], ["Mn", "3b", 0, 0, 0.5], ["Ti", "9d", 0.5, 0, 0.5], ["S", "6c", 0, 0, 0.2455], ["S", "18h", 0.1647, 0.8353, 0.0885]]}}, "notes_on_the_results": {"notes": ["Through its 6 S, Li1 shares edges with 6 Li and 6 Ti, and corners with 6 Mn. Through its 6 S, Li2 shares edges with 6 Li, 2 Mn and 4 Ti, and corners with 6 Ti. Through its 6 S, Mn shares edges with 6 Li and 6 Ti, and corners with 6 Li. Through its 6 S, Ti shares edges with 6 Li, 2 Mn and 4 Ti, and corners with 6 Li.", "The MnS in the mixture lies 45 meV per atom below its usual form, which is in space group Fm-3m (COD 9008675).", "The magnetic order is undecided, since the lowest states are too close to rank with confidence."]}, "run_times": {"relaxation_and_ground_state": ["The learned potential PET-OMat, first guess at the structure, which DFT may not use (16 atoms): 10 s on 4 vCPUs (AMD EPYC).", "r²SCAN single point, 4 runs (16 atoms, spin-polarised): from 13 s (4×4×4 k-mesh, light settings) to 25 s (50 k-points) on 4 vCPUs (Intel Xeon), summing to 78 s.", "r²SCAN single point, 17 runs (spin-polarised): from 3 s (16 atoms, 6×6×6 k-mesh, light settings) to 2.0 min (64 atoms, 256 k-points) on 16 vCPUs, summing to 7.0 min.", "r²SCAN relaxation (16 atoms, 162 k-points, spin-polarised, 6 steps): 8 s on 16 vCPUs (AMD EPYC).", "r²SCAN single point with band energies (32 atoms, 512 k-points, bands at 68 k-points, spin-polarised): 68 s on 16 vCPUs (Intel Xeon).", "Together these used 2.3 vCPU-hours."]}}